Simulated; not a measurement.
{"formula": "CuHgInTe3", "space_group": "Cm", "property": "orbital make-up of the electronic states", "method": {"name": "r²SCAN+rVV10, with Löwdin's projections of the states", "program": "our DFT code", "known_error": "In our tests on 61 crystals, our DFT code and VASP agreed within 0.05 eV on a centre and 1 point on a share nine times in ten, but another choice of orbitals often changes a share by 10 to 60% of itself, and typically moves a centre by 0.1 eV, or by 0.3 for an early metal's d and 0.7 for a metal's p."}, "notes": ["Our DFT code projects the states on free atoms' orbitals, made orthogonal by Löwdin's method, and our own script averages over energy, so counts and shares are approximate.", "A shell's centre is the mean energy of the middle 80% of its filled states, over all its element's atoms, and its marks are the means around their 10% and 90% points. Its count includes its share of the bonds, so a formally empty shell has one too.", "Energies are from the Fermi level, and states are counted down to −12 eV, or −17 for Hg 5d, In 5s, In 5p, Te 5s and Te 5p. A shell may have gaps between its marks, so its centre is a mean and needn't be a level. Weight in a distant band can pull a mark far out, and the centre too.", "Densities of states are of both spins, and are converged to about 5%, except beside narrow peaks and in dips. Those at the Fermi level are averaged over about 0.1 eV, so beside a steep edge they take in its tail.", "The rest of the states lies in shells that aren't named, such as most elements' outer s, or in no orbital, as between the atoms. Most metals' empty p shells aren't projected on, so their neighbours' counts and shares take in part of that weight.", "These states are calculated without spin–orbit coupling, which would split Hg 5d, In 5p and Te 5p.", "The remaining notes are on the crystal's structure and ground state.", "r²SCAN+rVV10 puts Cu's and Ag's filled d levels too high, so such a compound's gap is typically 0.6 to 1.1 eV too narrow, and can close."], "values": {"filled_shells": {"Cu 3d": {"electrons_per_atom": 9.8, "centre_eV": -2.33, "lower_mark_eV": -3.5, "upper_mark_eV": -1.2}, "Hg 5d": {"electrons_per_atom": 10.0, "centre_eV": -7.43, "lower_mark_eV": -7.6, "upper_mark_eV": -6.8}, "In 5s": {"electrons_per_atom": 1.2, "centre_eV": -6.59, "lower_mark_eV": -11.8, "upper_mark_eV": -3.4}, "In 5p": {"electrons_per_atom": 1.7, "centre_eV": null, "lower_mark_eV": null, "upper_mark_eV": -1.7}, "Te 5s": {"electrons_per_atom": 1.8, "centre_eV": -11.75, "lower_mark_eV": -12.4, "upper_mark_eV": -7.9}, "Te 5p": {"electrons_per_atom": 4.6, "centre_eV": -3.16, "lower_mark_eV": -6.0, "upper_mark_eV": -1.0}}, "states_at_the_fermi_level_per_eV_per_atom": 0.002, "mean_states_per_eV_per_atom_in_ranges_from_the_fermi_level": {"−1.5 to 0 eV": 0.54, "−0.3 to 0 eV": 0.083, "0 to 0.3 eV": 0.0, "0 to 1.5 eV": 0.16}, "shares_at_the_fermi_level_percent": {"Te 5p": 69, "Cu 3d": 25, "Hg 5d": 2, "In 5p": 1, "the rest": 3}, "states_at_the_fermi_level_per_eV_per_atom_of_its_element": {"Cu 3d": 0.002, "Hg 5d": 0.0, "In 5s": 0.0, "In 5p": 0.0, "Te 5s": 0.0, "Te 5p": 0.002}}, "structure": {"cell": {"a": 14.804, "b": 4.452, "c": 6.318, "beta": 115.28}, "sites": [["Cu", "2a", 0, 0, 0], ["Hg", "2a", 0.3405, 0, 0.324], ["In", "2a", 0.6625, 0, 0.6391], ["Te", "2a", 0.1544, 0, 0.9096], ["Te", "2a", 0.5006, 0, 0.2007], ["Te", "2a", 0.8449, 0, 0.605]], "relaxed_in": "r²SCAN+rVV10", "starting_structure": "a calculated one, made by putting other elements into a structure from the Materials Project or the Crystallography Open Database and relaxing it with the learned potential PET-OMat"}, "ground_state": {"method": "r²SCAN+rVV10", "program": "our DFT code", "energy_above_hull_meV_per_atom": 4, "magnetic_order": "none"}, "notes_on_the_results": {"notes": ["Part of In 5p lies far down, among the s bands, which pull its lower mark down to −11.9 eV, and can pull its centre too, which comes out at −5.15 eV, so neither is given as a value.", "Within 1.5 eV of the Fermi level the density of states, per eV and atom and averaged over about 0.1 eV, is highest (1.05) at −1.35 eV. Unaveraged, it is under 0.002, as in a gap or a very light band, from about −0.03 to +0.32 eV."]}, "run_times": {"this_property": ["Our DFT code, r²SCAN+rVV10 single point with density of states (6 atoms, 486 k-points, 3,072-point k-mesh for the density of states): 50 s on 16 vCPUs (AMD EPYC)."]}}